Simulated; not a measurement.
{"formula": "BaAl4O7", "space_group": "Pnma", "property": "effective masses", "method": {"name": "r²SCAN without spin–orbit coupling or phonons, as the bare bands' conductivity masses, averaged over each edge's carriers at 300 K", "program": "The DFT code and BoltzTraP2 26.3.1", "known_error": "In our tests against HSE06 with spin–orbit coupling, r²SCAN's mean masses were 8% off for the electrons of 12 semiconductors and 13% off for the holes of nine, which were mostly too light."}, "notes": ["A carrier's mass is the harmonic mean over directions.", "The distance to the next band is the least at one k-point, among the states within 0.1 eV of the edge.", "Values are capped at 50 mₑ. A heavier mass is only rough, and the interpolation's noise can make it far too light.", "The remaining notes are on the crystal's structure and ground state.", "The gap in r²SCAN is typically 20 to 30% too narrow, by our tests."], "values": {"electron_mass_mₑ": 0.44, "electron_masses_by_direction_mₑ": {"along b": 0.43, "along a": 0.43, "along c": 0.45}, "electron_density_of_states_mass_mₑ": 0.43, "effective_density_of_conduction_states_at_300_K_per_cm3": 7.1e+18, "conduction_bottom_at": "Γ", "distance_to_the_next_conduction_band_eV": 1.02, "hole_mass_mₑ": 1.9, "hole_masses_by_direction_mₑ": {"along a": 0.62, "along c": "over 50", "along b": "over 50"}, "hole_density_of_states_mass_mₑ": 8.1, "effective_density_of_valence_states_at_300_K_per_cm3": 5.7e+20, "valence_top_at": "Γ", "distance_to_the_next_valence_band_eV": 0.0}, "structure": {"cell": {"a": 5.564, "b": 12.787, "c": 9.199}, "sites": [["Ba", "4c", 0.1293, 0.25, 0.0478], ["Al", "8d", 0.1293, 0.127, 0.6856], ["Al", "8d", 0.1785, 0.0752, 0.3377], ["O", "4c", 0.0564, 0.25, 0.7511], ["O", "8d", 0.0941, 0.6241, 0.726], ["O", "8d", 0.1641, 0.5642, 0.3092], ["O", "8d", 0.2417, 0.117, 0.5122]], "relaxed_in": "r²SCAN", "starting_structure": "a calculated one from the Materials Project"}, "ground_state": {"method": "r²SCAN", "program": "dft", "energy_above_hull_meV_per_atom": 17, "magnetic_order": "none"}, "notes_on_the_results": {"notes": ["Holes, whose edge lies at Γ: 0.62 mₑ along a, 2000 along c and 5700 along b, with a harmonic mean of 1.87. Their density-of-states mass, with all bands and valleys, is 8.06 mₑ. Two bands meet at the edge, to within 5 meV."]}, "run_times": {"this_property": ["r²SCAN single point with band energies, 5 runs (48 atoms, 16 k-points): from 15 s (bands at 26 k-points) to 79 s (bands at 320 k-points) on 16 vCPUs (AMD EPYC), summing to 3.7 min.", "r²SCAN single point with band energies (48 atoms, 16 k-points, bands at 1 k-point): 23 s on 4 vCPUs (AMD EPYC).", "BoltzTraP2, band interpolation and Boltzmann transport (48 atoms, 3 bands, 288 irreducible k-points): 2 s on 4 vCPUs (AMD EPYC).", "Together these used 61 vCPU-minutes."]}}